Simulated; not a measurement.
{"formula": "PdTi2Se6", "space_group": "C2/m", "property": "Bader charges", "method": {"name": "r²SCAN+rVV10, with Bader's analysis of the density", "program": "our DFT code", "known_error": "In our tests on over 100 crystals, our DFT code's and VASP's mean charges of an element differed by 0.01 e in the median, and by about 0.3 e at most, in perchlorates, where our DFT code's match a calculation with all the electrons."}, "notes": ["A Bader charge is not an oxidation state: in a salt it's usually smaller, and in an alloy it also counts how the atoms share the space.", "Our own script averages the atoms' charges, and gives any maximum of the density on a bond between two like atoms of a non-metal or metalloid to those atoms.", "Electrons between the atoms, as in an electride, count as an atom's unless the density has a maximum there."], "values": {"mean_charges_e": {"Pd": 0.14, "Ti": 1.62, "Se": -0.56}, "mean_basin_volumes_Å3": {"Pd": 18.2, "Ti": 9.6, "Se": 26.7}}, "structure": {"cell": {"a": 12.518, "b": 3.286, "c": 10.631, "beta": 115.39}, "sites": [["Pd", "2a", 0, 0, 0], ["Ti", "4i", 0.3281, 0, 0.7201], ["Se", "4i", 0.0022, 0, 0.2327], ["Se", "4i", 0.2158, 0, 0.1227], ["Se", "4i", 0.3222, 0, 0.4556]], "relaxed_in": "r²SCAN+rVV10", "starting_structure": "a calculated one from the Alexandria database"}, "ground_state": {"method": "r²SCAN+rVV10", "program": "our DFT code", "energy_above_hull_meV_per_atom": 123, "magnetic_order": "none"}, "run_times": {"this_property": ["Our DFT code, r²SCAN+rVV10 single point with Bader charges (9 atoms, 480 k-points): 19 s on 16 vCPUs (Intel Xeon)."]}}